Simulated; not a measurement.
{"formula": "V2SbO6", "space_group": "P4_2nm", "property": "magnetic ordering temperature, exchange couplings and magnons", "method": {"name": "r²SCAN+U (U = 1 eV on V) fit to collinear orders' energies, with a classical Monte Carlo", "program": "The DFT code and UppASD 6.0.2", "known_error": "On oxides and fluorides with a U it was mostly too low, and came within a quarter of the measured ordering temperature for 7 of 9 in our first test but only 1 of 11 in a second, where it gave 0.1 to 2 times the measured one, and it was far too high for a ferromagnetic iodide."}, "notes": ["These values belong to the calculated collinear order, which may well not be the real one, and another order would have others.", "The couplings are from the energies of collinear orders, with the relaxed crystal held. 21 runs were made, in cells of up to 36 atoms. The k-meshes have 60 to 100 points.", "The magnons are from linear spin-wave theory without anisotropy.", "The Curie–Weiss temperature is much rougher than an ordering temperature, and can have the wrong sign where couplings compete.", "A coupling's neighbours are the number of such pairs that an atom of its first site has, on average.", "With a U the couplings and magnons may still be too strong. Classical spins order too low, which can hide that in the temperature.", "An element's sites are numbered as they come in the structure.", "The values leave out spin–orbit coupling.", "The remaining notes are on the crystal's structure and ground state.", "In our tests on oxides, the gap in r²SCAN with a U missed measured ones by 0.5 eV on average, and was about as often too wide as too narrow.", "r²SCAN+U can choose the wrong magnetic order, or give one to a crystal that really has none.", "With a U, an order of the d orbitals can distort a crystal far more than it really does."], "caution": "The crystal's structure or ground state is in some doubt; see the notes after the results.", "values": {"neel_temperature_K": 53, "mean_field_temperature_K": 95, "curie_weiss_temperature_K": 59, "model_keeps_the_order": true, "magnon_bandwidth_meV": 76, "fastest_magnon_speed_km_per_s": 2.8, "slowest_magnon_speed_km_per_s": 2.1, "mean_spins_with_what_they_induce_μB": {"V2": 2.0, "V1": 1.0}, "chief_couplings": [{"pair": "V2–V1", "distance_Å": 3.04, "neighbours": 1, "spins": "opposed", "J_meV": -1.7}, {"pair": "V2–V1", "distance_Å": 3.57, "neighbours": 2, "spins": "parallel", "J_meV": 9.3}, {"pair": "V2–V1", "distance_Å": 3.57, "neighbours": 2, "spins": "parallel", "J_meV": 2.7}, {"pair": "V2–V1", "distance_Å": 5.48, "neighbours": 4, "spins": "opposed", "J_meV": 0.6}, {"pair": "V2–V1", "distance_Å": 6.13, "neighbours": 1, "spins": "opposed", "J_meV": -1.2}, {"pair": "V2–V2", "distance_Å": 4.56, "neighbours": 4, "spins": "parallel", "J_meV": -0.5}, {"pair": "V2–V2", "distance_Å": 5.61, "neighbours": 4, "spins": "opposed", "J_meV": -0.45}, {"pair": "V2–V2", "distance_Å": 5.61, "neighbours": 4, "spins": "opposed", "J_meV": 0.15}, {"pair": "V1–V1", "distance_Å": 5.61, "neighbours": 4, "spins": "opposed", "J_meV": -0.6}, {"pair": "V1–V1", "distance_Å": 6.45, "neighbours": 2, "spins": "parallel", "J_meV": -0.7}]}, "structure": {"cell": {"a": 4.559, "c": 9.171}, "sites": [["V", "2a", 0, 0, 0], ["V", "2a", 0, 0, 0.3318], ["Sb", "2a", 0, 0, 0.6657], ["O", "4c", 0.1946, 0.1946, 0.1622], ["O", "4c", 0.1945, 0.1945, 0.8346], ["O", "4c", 0.2034, 0.2034, 0.5006]], "relaxed_in": "r²SCAN+U (U = 1 eV on V)", "starting_structure": "a guess, made by putting other elements into another crystal's structure, and relaxing or resizing it with learned potentials"}, "ground_state": {"method": "r²SCAN+U", "program": "dft", "energy_above_hull_meV_per_atom": 0, "magnetic_order": "antiferromagnetic", "kind_of_order_is_decided_in_this_method": false}, "notes_on_the_results": {"notes": ["They are fitted to E = −Σ J e·e over pairs of unit vectors, so a positive J favours parallel spins. There are 14 couplings, out to 7.1 Å, which take in those of longer bonds. Of the couplings, 4 are too small to tell from none, and taken as none. The fit has no separate term for 2 bonds within that reach. The fit misses the energies by 0.13 meV per spin, where those energies span 26 meV per spin.", "All of one atom's couplings add up to: V2 +23.7, V1 +25.5 meV. In such a sum each counts as positive where it favours this order. In the model, parallel spins lie 2.4 meV per spin above this order, with the structure held.", "In the model this order is stable against every small turn, so no spiral, canting or other order lies lower.", "With the same couplings, quantum spins that all had one S would have mean-field and Curie–Weiss temperatures (S + 1)/S times as large as these classical ones. But the model's moments differ in size, and if the real spins do too, no such factor holds.", "The remaining notes are on the crystal's structure and ground state.", "The crystal's structure is within 0.1 Å of space group P4_2/mnm.", "The crystal's relaxation began in space group P4_2/mnm with 18 atoms in the primitive cell, and didn't keep that symmetry.", "The magnetic order is undecided, since the lowest states are too close to rank with confidence.", "The gap depends on the order: in r²SCAN+U and on the same k-points, another state, with a net moment of 3.0 μB per formula unit, has a gap that is 0.10 eV narrower."]}, "run_times": {"this_property": ["r²SCAN+U single point, 5 runs (18 atoms, 100 k-points, spin-polarised): 40 to 92 s each on 4 vCPUs (AMD EPYC), summing to 5.7 min.", "r²SCAN+U single point, 16 runs (36 atoms, spin-polarised): from 40 s (75 k-points) to 2.6 min (60 k-points) on 16 vCPUs, summing to 19 min.", "UppASD, classical Heisenberg Monte Carlo temperature scan with the model's ground state and spin waves (4 spins and 38 couplings per cell, supercells of some thousands of spins): 21 s on 16 vCPUs (AMD EPYC).", "Together these used 5.5 vCPU-hours."]}}